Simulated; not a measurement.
{"material": "amorphous Nb₅₉Ta₂₄Ge₁₇ oxide", "family": "optical oxide films and glasses", "design": {"base": "Nb", "second": "Ge", "second_percent": 17, "third": "Ta", "third_percent": 24, "fourth": null, "fourth_percent": 0}, "nominal_atomic_percent": {"Ge": 4.98, "Nb": 17.28, "O": 70.72, "Ta": 7.03}, "method": "One cell of this glass, which learned potentials quenched from the melt and DFT then relaxed. One cell's values scatter about the glass's. Springs kept the hot anions from pairing. So fast a quench leaves more disorder than a real glass has, and the composition may really crystallise or unmix. VASP then calculated the cells in r²SCAN+rVV10 at one k-point, without spin. A cell counts as relaxed if no force is over 0.15 eV/Å. A learned potential proposes how the ions follow a strain or a field, and directions in which it slides are pinned. That can leave one cell's modulus a fifth too high. The moduli are Voigt's averages, an upper bound. Neighbours are counted within 1.32 times the cation's usual distance to its three nearest anions, and their means are over the cations. The mean bond length averages each kind of bond's median. The formation energy is from the elements' crystals and molecules, whose runs had their own cutoff and k-meshes, with no correction. The electrons' responses are plain r²SCAN's. The spectrum is of independent electrons on a finer mesh, with the empty bands raised by HSE06's shift. Tauc's line is fitted where α is 30,000 to 200,000 per cm, and no gap is given where it ends well below the cells' lowest transitions. The index is at 633 nm, from ε∞ in a finite field, with that spectrum's dispersion.", "check_against_measurements": {"summary": "Against measurements on dense films and bulk glasses of oxides and oxynitrides, this method's mean error, and its root-mean-square error in a change, were: density 1% low and 5% (45 cases); Young's modulus 18% low and 21% (29 cases); index 1% high and 3% (34 cases); dielectric constant κ 3% low and 37% (76 cases); Tauc gap 13% low and 23% (31 cases, and 1 with no value). Over amorphous materials of all sorts, they were 1% high and 2% for 50 bond lengths, and 1% high and 13% for 53 coordination numbers. No formation energy or thermal conductivity was compared.", "properties": {"density": {"bar": "met", "least_change_taken_as_resolved": "12%"}, "Young's modulus": {"bar": "missed, with an error in a change of 21% (23% among films), against a bar of 11% and 64% for predicting no change", "least_change_taken_as_resolved": "26%"}, "refractive index": {"bar": "missed, with an error in a change of 4.1% among films, against a bar of 3.5% and 19% for predicting no change", "least_change_taken_as_resolved": "7%"}, "dielectric constant κ": {"bar": "missed, with an error in a change of 37% (45% among films), against a bar of 15% and 90% for predicting no change", "least_change_taken_as_resolved": "57%"}, "Tauc gap": {"bar": "missed, with an error in a change of 23%, against a bar of 9% and 39% for predicting no change", "least_change_taken_as_resolved": "26%"}, "mean bond length": {"bar": "missed, with an error in a change of 2.7% among films, against a bar of 2% and 22% for predicting no change", "least_change_taken_as_resolved": "4%"}, "mean coordination number": {"bar": "missed, with an error in a change of 13% (15% among films), against a bar of 10% and 69% for predicting no change", "least_change_taken_as_resolved": "17%"}}}, "atoms_in_the_cell": {"Ge": 5, "Nb": 17, "O": 70, "Ta": 7}, "density_g_per_cm3": 5.332, "youngs_modulus_gpa": 85.19, "mean_coordination": 5.517, "mean_bond_length_angstrom": 1.95, "formation_energy_ev_per_atom": -2.716, "static_dielectric_constant": 21.966, "refractive_index": 2.141, "tauc_gap_ev": 4.285, "bulk_modulus_gpa": 60.532, "shear_modulus_gpa": 33.66, "electronic_dielectric_constant": 4.366, "hse06_gap_between_levels_at_gamma_ev": 4.289, "failures": [], "structure_from_the_learned_potential": {"cubic_cell_side_angstrom": 11.134, "positions_angstrom": {"Ge": [[10.925, 7.906, 3.267], [9.363, 6.585, 0.798], [3.556, 4.116, 2.287], [6.063, 4.911, 9.165], [8.151, 7.648, 4.968]], "Nb": [[0.44, 5.069, 5.295], [4.225, 5.104, 5.332], [0.722, 1.46, 6.622], [3.321, 2.974, 8.602], [8.004, 4.995, 6.338], [8.467, 0.638, 6.619], [11.017, 2.448, 9.666], [10.344, 10.26, 11.096], [7.837, 9.178, 2.388], [6.943, 4.481, 1.326], [8.933, 2.818, 3.843], [2.731, 6.085, 8.108], [0.691, 1.896, 2.098], [10.746, 6.048, 8.634], [2.072, 9.703, 1.459], [4.542, 7.132, 1.439], [1.805, 10.67, 4.716]], "O": [[3.7, 10.202, 0.72], [7.413, 3.32, 2.918], [7.467, 4.871, 8.162], [0.867, 9.273, 3.182], [5.886, 0.819, 10.041], [4.954, 10.025, 8.719], [0.523, 3.06, 5.892], [9.159, 2.676, 9.891], [3.275, 5.693, 1.641], [3.333, 2.004, 10.352], [0.466, 2.792, 0.18], [11.044, 4.125, 8.857], [8.164, 3.295, 5.725], [10.199, 4.177, 4.139], [8.682, 0.295, 0.075], [2.589, 9.093, 5.45], [6.835, 10.776, 2.433], [0.144, 6.789, 4.545], [0.83, 9.117, 0.191], [4.826, 9.804, 4.21], [8.878, 1.105, 4.821], [2.222, 3.048, 2.152], [4.559, 6.778, 4.17], [5.706, 8.73, 1.822], [10.954, 0.431, 9.903], [4.4, 3.975, 3.802], [3.393, 6.643, 6.288], [9.819, 5.335, 6.796], [8.956, 9.982, 6.63], [7.967, 7.561, 6.681], [5.907, 5.031, 5.963], [2.905, 10.819, 3.012], [1.546, 2.007, 8.331], [5.307, 8.33, 6.825], [2.087, 4.867, 4.643], [9.443, 9.137, 9.984], [9.963, 2.199, 2.35], [0.234, 10.881, 5.737], [3.467, 4.178, 7.01], [5.98, 5.907, 2.038], [6.996, 8.048, 9.005], [1.097, 5.714, 7.049], [0.848, 0.246, 1.237], [2.785, 4.582, 9.379], [0.92, 1.192, 3.755], [4.861, 1.106, 1.711], [3.095, 8.186, 2.132], [10.766, 7.03, 1.761], [8.054, 7.715, 1.15], [7.335, 1.787, 8.061], [8.719, 5.071, 1.426], [4.681, 7.544, 10.783], [10.084, 1.388, 7.486], [6.558, 0.117, 6.302], [4.878, 3.69, 1.148], [3.189, 7.885, 8.505], [6.948, 2.628, 0.211], [9.764, 6.237, 10.284], [6.978, 8.513, 4.05], [7.811, 10.719, 8.69], [5.184, 3.409, 9.392], [9.342, 8.475, 3.867], [1.223, 6.583, 9.313], [9.505, 9.829, 1.76], [4.395, 1.595, 7.658], [8.103, 5.943, 4.636], [10.109, 7.757, 8.04], [2.478, 0.818, 5.883], [4.92, 6.091, 8.54], [6.69, 5.266, 10.739]], "Ta": [[7.826, 1.375, 10.041], [4.309, 8.288, 5.283], [5.796, 0.441, 7.972], [4.878, 10.413, 2.392], [8.54, 8.834, 8.207], [4.972, 2.039, 0.118], [5.051, 8.153, 8.86]]}}, "structure_relaxed_by_dft": {"cubic_cell_side_angstrom": 11.047, "positions_angstrom": {"Ge": [[10.696, 7.937, 3.292], [9.221, 6.596, 0.795], [3.467, 4.122, 2.231], [6.032, 4.832, 9.105], [7.971, 7.61, 5.055]], "Nb": [[0.442, 5.107, 5.25], [4.219, 5.009, 5.263], [0.74, 1.45, 6.126], [3.234, 2.874, 8.404], [7.985, 4.907, 6.3], [8.437, 0.597, 6.497], [11.035, 2.337, 9.455], [10.21, 10.176, 0.009], [7.673, 9.156, 2.469], [6.896, 4.417, 1.316], [8.889, 2.785, 3.78], [2.761, 6.057, 8.047], [0.63, 1.885, 2.143], [10.716, 6.005, 8.607], [1.995, 9.66, 1.42], [4.527, 7.092, 1.545], [2.06, 10.332, 4.683]], "O": [[3.58, 10.185, 0.632], [7.33, 3.277, 2.914], [7.439, 4.748, 8.107], [0.918, 9.138, 3.19], [5.854, 0.82, 9.929], [4.929, 9.936, 8.708], [0.57, 3.25, 5.961], [9.162, 2.589, 9.648], [3.167, 5.748, 1.675], [3.254, 1.934, 10.181], [0.504, 2.559, 0.107], [0.02, 4.094, 8.82], [8.168, 3.195, 5.674], [10.116, 4.167, 4.073], [8.604, 0.331, 0.147], [2.715, 8.843, 5.558], [6.707, 10.758, 2.606], [10.997, 6.837, 4.59], [0.798, 9.001, 0.183], [4.542, 9.932, 4.237], [8.834, 1.023, 4.687], [2.157, 3.022, 2.075], [4.559, 6.684, 4.047], [5.717, 8.757, 1.817], [10.816, 0.315, 9.764], [4.331, 3.883, 3.719], [3.552, 6.58, 6.233], [9.778, 5.296, 6.789], [8.906, 9.84, 6.571], [7.92, 7.414, 6.766], [5.911, 4.919, 5.892], [2.726, 10.952, 2.899], [1.544, 1.922, 8.057], [5.375, 8.25, 6.837], [2.07, 5.0, 4.504], [9.291, 8.959, 10.058], [9.835, 2.243, 2.179], [0.393, 10.61, 5.472], [3.423, 4.079, 6.851], [5.942, 5.87, 2.045], [6.978, 7.958, 9.046], [1.141, 5.815, 6.982], [0.659, 0.172, 1.341], [2.796, 4.499, 9.244], [0.643, 1.581, 3.98], [4.794, 1.121, 1.643], [3.283, 8.387, 2.308], [10.607, 7.039, 1.793], [7.892, 7.665, 1.224], [7.311, 1.726, 7.908], [8.649, 5.036, 1.422], [4.656, 7.488, 10.791], [10.129, 1.285, 7.214], [6.526, 11.036, 6.223], [4.767, 3.722, 1.051], [3.186, 7.837, 8.473], [6.906, 2.642, 0.178], [9.663, 6.188, 10.212], [6.649, 8.445, 4.271], [7.818, 10.628, 8.672], [5.148, 3.33, 9.275], [9.079, 8.498, 3.915], [1.275, 6.498, 9.325], [9.354, 9.738, 1.828], [4.375, 1.545, 7.507], [8.022, 5.922, 4.628], [10.131, 7.761, 8.022], [2.54, 0.795, 5.726], [4.91, 6.035, 8.491], [6.66, 5.257, 10.658]], "Ta": [[7.795, 1.363, 9.938], [4.535, 8.189, 5.209], [5.769, 0.396, 7.873], [4.736, 10.377, 2.371], [8.522, 8.746, 8.212], [4.889, 2.061, 0.026], [5.06, 8.071, 8.883]]}}, "run_times": ["melt and quench on the learned potential PET-MAD-S 1.6 (with VASP's single points, to correct its pressure), 6 runs (99 atoms): 8,221 to 9,141 s each on 4 vCPUs (AMD EPYC).", "r²SCAN+rVV10 relaxation in VASP, 6 runs (99 atoms): 835 to 2,676 s each on 16 vCPUs (AMD EPYC, Intel Xeon).", "r²SCAN response to a field in VASP, 4 runs (99 atoms): 2,319 to 5,296 s each on 16 vCPUs (AMD EPYC, Intel Xeon).", "r²SCAN response to a field in VASP (again, by damped steps, as the Born charges had missed their sum rule), 2 runs (99 atoms): 3,129 to 4,460 s each on 16 vCPUs (AMD EPYC, Intel Xeon).", "r²SCAN+rVV10 force constants in VASP, 4 runs (99 atoms): 830 to 2,583 s each on 16 vCPUs (AMD EPYC).", "r²SCAN+rVV10 elastic constants in VASP, 6 runs (99 atoms): 1,465 to 4,673 s each on 16 vCPUs (AMD EPYC, Intel Xeon).", "HSE06 levels in VASP, 4 runs (99 atoms): 260 to 458 s each on 16 vCPUs (AMD EPYC, Intel Xeon).", "r²SCAN optical spectrum in VASP, 4 runs (99 atoms): 718 to 1,378 s each on 16 vCPUs (AMD EPYC, Intel Xeon)."]}